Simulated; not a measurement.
{"series": "on β-Si₃N₄(0001) with 6.0 NH₂ and 6.0 NH per nm²: MCl₄ binds at N–H and loses Cl as HCl", "what_changes": "the central atom M", "about": "These values are gathered from the members' own records, and the series may have further members that aren't given here. A pair of members is compared in the methods that have both. The methods disagree on it if two put it in opposite orders, each by more than any stated margin, and it's otherwise too close to tell if one is within that margin. Signs are counted likewise. A percentage is null where the mean size is within the margin. Agreement between methods doesn't show that they're right.", "quantities": [{"quantity": "the barrier from the lowest earlier minimum on the surface to the saddle, in eV", "methods_and_checks": [{"for": ["Hf", "Si"], "about": "Plane-wave PAW DFT on slabs in the DFT code, with no zero-point terms. A learned potential proposed the structures, r²SCAN+rVV10 converged them, and any other method is a single point on those. This sort of step missed our check against measurements. Against 4 measured apparent activation energies, of silanes with silica's OH and of water with Al–CH₃, with zero-point terms added, r²SCAN+rVV10 was off by 0.27 eV on average (31% of their mean size), and too low in 2. On the same structures the error was 0.26 eV (30%) in HSE06-D3(BJ), 0.28 eV (33%) in rev-vdW-DF2, 0.48 eV (56%) in RPBE. Of 5 differences over 0.3 eV between those cases, r²SCAN+rVV10 had the right sign in 3, and was off by 0.45 eV (55%) on average. One reference was measured in supercritical CO₂, and one is our slope through two measured rates. No barrier of a metal precursor, or on a nitride, was checked. As a rough test of energies, one molecule's ligand exchanges in r²SCAN+rVV10 released this share of a whole cycle's measured heat, which includes the film's condensation: 72% for Al₂O₃. RPBE has no dispersion term, so can put a state that dispersion binds, as it does a large adsorbed molecule, far too high. The methods' agreement is therefore also counted without it."}, {"for": ["V", "Zr"], "about": "Plane-wave PAW DFT on slabs in the DFT code, with no zero-point terms. A learned potential proposed the structures, r²SCAN+rVV10 converged them, and any other method is a single point on those. This sort of step missed our check against measurements. Against 4 measured apparent activation energies, of silanes with silica's OH and of water with Al–CH₃, with zero-point terms added, r²SCAN+rVV10 was off by 0.27 eV on average (31% of their mean size), and too low in 2. On the same structures the error was 0.26 eV (30%) in HSE06-D3(BJ), 0.28 eV (33%) in rev-vdW-DF2, 0.48 eV (56%) in RPBE. Of 5 differences over 0.3 eV between those cases, r²SCAN+rVV10 had the right sign in 3, and was off by 0.45 eV (55%) on average. One reference was measured in supercritical CO₂, and one is our slope through two measured rates. No barrier of a metal precursor, or on a nitride, was checked. As a rough test of energies, one molecule's ligand exchanges in r²SCAN+rVV10 released this share of a whole cycle's measured heat, which includes the film's condensation: 72% for Al₂O₃. RPBE has no dispersion term, so can put a state that dispersion binds, as it does a large adsorbed molecule, far too high. The methods' agreement is therefore also counted without it. A value “on a cluster” is a hybrid's on the slab, corrected to the named method on a cluster that is cut from it, and so isn't independent of that hybrid's."}], "members": [{"member": "Hf", "note": "Its own record lists a doubt. A deeper minimum, in which a bond had already parted, isn't counted. Its largest rise ends at a product far above its lowest. ", "r²SCAN+rVV10": 0.9, "HSE06-D3(BJ)": 0.89, "rev-vdW-DF2": 0.92, "RPBE": 1.26, "ωB97M-V": 0.83}, {"member": "Si", "note": "Its own record lists a doubt.", "r²SCAN+rVV10": 0.19, "HSE06-D3(BJ)": 0.23, "rev-vdW-DF2": 0.21, "RPBE": 0.27, "ωB97M-V": 0.22}, {"member": "V", "note": "Its own record lists a doubt. A deeper minimum, in which a bond had already parted, isn't counted.", "r²SCAN+rVV10": 1.02, "CCSD(T) on a cluster": 1.1, "HSE06-D3(BJ)": 1.03, "rev-vdW-DF2": 0.95, "RPBE": 1.06, "ωB97M-V on a cluster": 1.11}, {"member": "Zr", "note": "Its own record lists a doubt. Its largest rise ends at a product far above its lowest.", "r²SCAN+rVV10": 1.09, "CCSD(T) on a cluster": 0.95, "HSE06-D3(BJ)": 1.16, "rev-vdW-DF2": 1.12, "RPBE": 1.35, "ωB97M-V": 0.94}], "agreement": {"margin": 0.03, "all methods but RPBE and CCSD(T) on a cluster and ωB97M-V on a cluster": {"on_each_member's_sign": {"agree": 4, "disagree": 0}, "on_each_pair's_order": {"agree": 5, "disagree": 0, "too_close_to_tell": 1}}, "all methods": {"on_each_member's_sign": {"agree": 4, "disagree": 0}, "on_each_pair's_order": {"agree": 4, "disagree": 2}}, "HSE06-D3(BJ) against r²SCAN+rVV10": {"on_each_member's_sign": {"agree": 4, "disagree": 0}, "on_each_pair's_order": {"agree": 6, "disagree": 0}, "mean_difference": 0.0275, "mean_absolute_difference_as_percent_of_the_mean_size": 4.1, "mean_absolute_difference_in_changes_between_members_as_percent_of_their_mean_size": 9.6}, "rev-vdW-DF2 against r²SCAN+rVV10": {"on_each_member's_sign": {"agree": 4, "disagree": 0}, "on_each_pair's_order": {"agree": 5, "disagree": 0, "too_close_to_tell": 1}, "mean_difference": 0.0, "mean_absolute_difference_as_percent_of_the_mean_size": 4.4, "mean_absolute_difference_in_changes_between_members_as_percent_of_their_mean_size": 10.6}, "ωB97M-V against r²SCAN+rVV10": {"on_each_member's_sign": {"agree": 3, "disagree": 0}, "on_each_pair's_order": {"agree": 3, "disagree": 0}, "mean_difference": -0.0633, "mean_absolute_difference_as_percent_of_the_mean_size": 11.5, "mean_absolute_difference_in_changes_between_members_as_percent_of_their_mean_size": 20.0}, "RPBE against r²SCAN+rVV10": {"on_each_member's_sign": {"agree": 4, "disagree": 0}, "on_each_pair's_order": {"agree": 5, "disagree": 1}, "mean_difference": 0.185, "mean_absolute_difference_as_percent_of_the_mean_size": 23.1, "mean_absolute_difference_in_changes_between_members_as_percent_of_their_mean_size": 40.4}, "CCSD(T) on a cluster against r²SCAN+rVV10": {"on_each_member's_sign": {"agree": 2, "disagree": 0}, "on_each_pair's_order": {"agree": 0, "disagree": 1}, "mean_difference": -0.03, "mean_absolute_difference_as_percent_of_the_mean_size": 10.4, "mean_absolute_difference_in_changes_between_members_as_percent_of_their_mean_size": 314.3}}}, {"quantity": "the largest rise on the whole way from the reactants to the products, any desorption included, in eV", "methods_and_checks": [{"for": ["Hf", "Si"], "about": "Plane-wave PAW DFT on slabs in the DFT code, with no zero-point terms. A learned potential proposed the structures, r²SCAN+rVV10 converged them, and any other method is a single point on those. This sort of step missed our check against measurements. Against 4 measured apparent activation energies, of silanes with silica's OH and of water with Al–CH₃, with zero-point terms added, r²SCAN+rVV10 was off by 0.27 eV on average (31% of their mean size), and too low in 2. On the same structures the error was 0.26 eV (30%) in HSE06-D3(BJ), 0.28 eV (33%) in rev-vdW-DF2, 0.48 eV (56%) in RPBE. Of 5 differences over 0.3 eV between those cases, r²SCAN+rVV10 had the right sign in 3, and was off by 0.45 eV (55%) on average. One reference was measured in supercritical CO₂, and one is our slope through two measured rates. No barrier of a metal precursor, or on a nitride, was checked. As a rough test of energies, one molecule's ligand exchanges in r²SCAN+rVV10 released this share of a whole cycle's measured heat, which includes the film's condensation: 72% for Al₂O₃. RPBE has no dispersion term, so can put a state that dispersion binds, as it does a large adsorbed molecule, far too high. The methods' agreement is therefore also counted without it."}, {"for": ["V", "Zr"], "about": "Plane-wave PAW DFT on slabs in the DFT code, with no zero-point terms. A learned potential proposed the structures, r²SCAN+rVV10 converged them, and any other method is a single point on those. This sort of step missed our check against measurements. Against 4 measured apparent activation energies, of silanes with silica's OH and of water with Al–CH₃, with zero-point terms added, r²SCAN+rVV10 was off by 0.27 eV on average (31% of their mean size), and too low in 2. On the same structures the error was 0.26 eV (30%) in HSE06-D3(BJ), 0.28 eV (33%) in rev-vdW-DF2, 0.48 eV (56%) in RPBE. Of 5 differences over 0.3 eV between those cases, r²SCAN+rVV10 had the right sign in 3, and was off by 0.45 eV (55%) on average. One reference was measured in supercritical CO₂, and one is our slope through two measured rates. No barrier of a metal precursor, or on a nitride, was checked. As a rough test of energies, one molecule's ligand exchanges in r²SCAN+rVV10 released this share of a whole cycle's measured heat, which includes the film's condensation: 72% for Al₂O₃. RPBE has no dispersion term, so can put a state that dispersion binds, as it does a large adsorbed molecule, far too high. The methods' agreement is therefore also counted without it. A value “on a cluster” is a hybrid's on the slab, corrected to the named method on a cluster that is cut from it, and so isn't independent of that hybrid's."}], "members": [{"member": "Hf", "note": "Its own record lists a doubt. A deeper minimum, in which a bond had already parted, isn't counted. Its largest rise ends at a product far above its lowest. ", "r²SCAN+rVV10": 1.14, "HSE06-D3(BJ)": 1.12, "rev-vdW-DF2": 1.09, "RPBE": 1.26, "ωB97M-V": 1.01}, {"member": "Si", "note": "Its own record lists a doubt.", "r²SCAN+rVV10": 0.19, "HSE06-D3(BJ)": 0.23, "rev-vdW-DF2": 0.21, "RPBE": 1.15, "ωB97M-V": 0.22}, {"member": "V", "note": "Its own record lists a doubt. A deeper minimum, in which a bond had already parted, isn't counted.", "r²SCAN+rVV10": 1.02, "CCSD(T) on a cluster": 1.1, "HSE06-D3(BJ)": 1.03, "rev-vdW-DF2": 0.95, "RPBE": 1.31, "ωB97M-V on a cluster": 1.11}, {"member": "Zr", "note": "Its own record lists a doubt. Its largest rise ends at a product far above its lowest.", "r²SCAN+rVV10": 1.32, "CCSD(T) on a cluster": 1.11, "HSE06-D3(BJ)": 1.39, "rev-vdW-DF2": 1.29, "RPBE": 1.35, "ωB97M-V": 1.16}], "agreement": {"margin": 0.03, "all methods but RPBE and CCSD(T) on a cluster and ωB97M-V on a cluster": {"on_each_member's_sign": {"agree": 4, "disagree": 0}, "on_each_pair's_order": {"agree": 6, "disagree": 0}}, "all methods": {"on_each_member's_sign": {"agree": 4, "disagree": 0}, "on_each_pair's_order": {"agree": 4, "disagree": 1, "too_close_to_tell": 1}}, "HSE06-D3(BJ) against r²SCAN+rVV10": {"on_each_member's_sign": {"agree": 4, "disagree": 0}, "on_each_pair's_order": {"agree": 6, "disagree": 0}, "mean_difference": 0.025, "mean_absolute_difference_as_percent_of_the_mean_size": 3.8, "mean_absolute_difference_in_changes_between_members_as_percent_of_their_mean_size": 8.5}, "rev-vdW-DF2 against r²SCAN+rVV10": {"on_each_member's_sign": {"agree": 4, "disagree": 0}, "on_each_pair's_order": {"agree": 6, "disagree": 0}, "mean_difference": -0.0325, "mean_absolute_difference_as_percent_of_the_mean_size": 4.6, "mean_absolute_difference_in_changes_between_members_as_percent_of_their_mean_size": 8.3}, "ωB97M-V against r²SCAN+rVV10": {"on_each_member's_sign": {"agree": 3, "disagree": 0}, "on_each_pair's_order": {"agree": 3, "disagree": 0}, "mean_difference": -0.0867, "mean_absolute_difference_as_percent_of_the_mean_size": 12.1, "mean_absolute_difference_in_changes_between_members_as_percent_of_their_mean_size": 16.8}, "RPBE against r²SCAN+rVV10": {"on_each_member's_sign": {"agree": 4, "disagree": 0}, "on_each_pair's_order": {"agree": 5, "disagree": 1}, "mean_difference": 0.35, "mean_absolute_difference_as_percent_of_the_mean_size": 38.1, "mean_absolute_difference_in_changes_between_members_as_percent_of_their_mean_size": 84.3}, "CCSD(T) on a cluster against r²SCAN+rVV10": {"on_each_member's_sign": {"agree": 2, "disagree": 0}, "on_each_pair's_order": {"agree": 0, "disagree": 0, "too_close_to_tell": 1}, "mean_difference": -0.065, "mean_absolute_difference_as_percent_of_the_mean_size": 12.4, "mean_absolute_difference_in_changes_between_members_as_percent_of_their_mean_size": 96.7}}}, {"quantity": "the saddle's energy from the gas, in eV", "methods_and_checks": [{"for": ["Hf", "Si"], "about": "Plane-wave PAW DFT on slabs in the DFT code, with no zero-point terms. A learned potential proposed the structures, r²SCAN+rVV10 converged them, and any other method is a single point on those. This sort of step missed our check against measurements. Against 4 measured apparent activation energies, of silanes with silica's OH and of water with Al–CH₃, with zero-point terms added, r²SCAN+rVV10 was off by 0.27 eV on average (31% of their mean size), and too low in 2. On the same structures the error was 0.26 eV (30%) in HSE06-D3(BJ), 0.28 eV (33%) in rev-vdW-DF2, 0.48 eV (56%) in RPBE. Of 5 differences over 0.3 eV between those cases, r²SCAN+rVV10 had the right sign in 3, and was off by 0.45 eV (55%) on average. One reference was measured in supercritical CO₂, and one is our slope through two measured rates. No barrier of a metal precursor, or on a nitride, was checked. As a rough test of energies, one molecule's ligand exchanges in r²SCAN+rVV10 released this share of a whole cycle's measured heat, which includes the film's condensation: 72% for Al₂O₃. RPBE has no dispersion term, so can put a state that dispersion binds, as it does a large adsorbed molecule, far too high. The methods' agreement is therefore also counted without it."}, {"for": ["V", "Zr"], "about": "Plane-wave PAW DFT on slabs in the DFT code, with no zero-point terms. A learned potential proposed the structures, r²SCAN+rVV10 converged them, and any other method is a single point on those. This sort of step missed our check against measurements. Against 4 measured apparent activation energies, of silanes with silica's OH and of water with Al–CH₃, with zero-point terms added, r²SCAN+rVV10 was off by 0.27 eV on average (31% of their mean size), and too low in 2. On the same structures the error was 0.26 eV (30%) in HSE06-D3(BJ), 0.28 eV (33%) in rev-vdW-DF2, 0.48 eV (56%) in RPBE. Of 5 differences over 0.3 eV between those cases, r²SCAN+rVV10 had the right sign in 3, and was off by 0.45 eV (55%) on average. One reference was measured in supercritical CO₂, and one is our slope through two measured rates. No barrier of a metal precursor, or on a nitride, was checked. As a rough test of energies, one molecule's ligand exchanges in r²SCAN+rVV10 released this share of a whole cycle's measured heat, which includes the film's condensation: 72% for Al₂O₃. RPBE has no dispersion term, so can put a state that dispersion binds, as it does a large adsorbed molecule, far too high. The methods' agreement is therefore also counted without it. A value “on a cluster” is a hybrid's on the slab, corrected to the named method on a cluster that is cut from it, and so isn't independent of that hybrid's."}], "members": [{"member": "Hf", "note": "Its own record lists a doubt. A deeper minimum, in which a bond had already parted, isn't counted. Its largest rise ends at a product far above its lowest. ", "r²SCAN+rVV10": -0.45, "HSE06-D3(BJ)": -0.65, "rev-vdW-DF2": -0.2, "RPBE": 1.19, "ωB97M-V": -0.59}, {"member": "Si", "note": "Its own record lists a doubt.", "r²SCAN+rVV10": -0.14, "HSE06-D3(BJ)": -0.25, "rev-vdW-DF2": -0.08, "RPBE": 1.14, "ωB97M-V": -0.21}, {"member": "V", "note": "Its own record lists a doubt. A deeper minimum, in which a bond had already parted, isn't counted.", "r²SCAN+rVV10": 0.01, "HSE06-D3(BJ)": -0.13, "rev-vdW-DF2": 0.14, "RPBE": 1.31, "ωB97M-V on a cluster": -0.02}, {"member": "Zr", "note": "Its own record lists a doubt. Its largest rise ends at a product far above its lowest.", "r²SCAN+rVV10": -0.45, "CCSD(T) on a cluster": -0.59, "HSE06-D3(BJ)": -0.65, "rev-vdW-DF2": -0.22, "RPBE": 1.11, "ωB97M-V": -0.63}], "agreement": {"margin": 0.03, "all methods but RPBE and ωB97M-V on a cluster and CCSD(T) on a cluster": {"on_each_member's_sign": {"agree": 3, "disagree": 1}, "on_each_pair's_order": {"agree": 5, "disagree": 0, "too_close_to_tell": 1}}, "all methods": {"on_each_member's_sign": {"agree": 0, "disagree": 4}, "on_each_pair's_order": {"agree": 3, "disagree": 1, "too_close_to_tell": 2}}, "HSE06-D3(BJ) against r²SCAN+rVV10": {"on_each_member's_sign": {"agree": 3, "disagree": 0, "too_close_to_tell": 1}, "on_each_pair's_order": {"agree": 5, "disagree": 0, "too_close_to_tell": 1}, "mean_difference": -0.163, "mean_absolute_difference_as_percent_of_the_mean_size": 61.9, "mean_absolute_difference_in_changes_between_members_as_percent_of_their_mean_size": 19.5}, "rev-vdW-DF2 against r²SCAN+rVV10": {"on_each_member's_sign": {"agree": 3, "disagree": 0, "too_close_to_tell": 1}, "on_each_pair's_order": {"agree": 5, "disagree": 0, "too_close_to_tell": 1}, "mean_difference": 0.168, "mean_absolute_difference_as_percent_of_the_mean_size": 63.8, "mean_absolute_difference_in_changes_between_members_as_percent_of_their_mean_size": 39.6}, "ωB97M-V against r²SCAN+rVV10": {"on_each_member's_sign": {"agree": 3, "disagree": 0}, "on_each_pair's_order": {"agree": 2, "disagree": 0, "too_close_to_tell": 1}, "mean_difference": -0.13, "mean_absolute_difference_as_percent_of_the_mean_size": 37.5, "mean_absolute_difference_in_changes_between_members_as_percent_of_their_mean_size": 35.5}, "RPBE against r²SCAN+rVV10": {"on_each_member's_sign": {"agree": 0, "disagree": 3, "too_close_to_tell": 1}, "on_each_pair's_order": {"agree": 3, "disagree": 1, "too_close_to_tell": 2}, "mean_difference": 1.44, "mean_absolute_difference_as_percent_of_the_mean_size": 550.5, "mean_absolute_difference_in_changes_between_members_as_percent_of_their_mean_size": 79.3}}}, {"quantity": "the adsorption energy, in eV", "methods_and_checks": [{"for": ["Hf", "Si"], "about": "Plane-wave PAW DFT on slabs in the DFT code, with no zero-point terms. A learned potential proposed the structures, r²SCAN+rVV10 converged them, and any other method is a single point on those. This sort of step missed our check against measurements. Against 4 measured apparent activation energies, of silanes with silica's OH and of water with Al–CH₃, with zero-point terms added, r²SCAN+rVV10 was off by 0.27 eV on average (31% of their mean size), and too low in 2. On the same structures the error was 0.26 eV (30%) in HSE06-D3(BJ), 0.28 eV (33%) in rev-vdW-DF2, 0.48 eV (56%) in RPBE. Of 5 differences over 0.3 eV between those cases, r²SCAN+rVV10 had the right sign in 3, and was off by 0.45 eV (55%) on average. One reference was measured in supercritical CO₂, and one is our slope through two measured rates. No barrier of a metal precursor, or on a nitride, was checked. As a rough test of energies, one molecule's ligand exchanges in r²SCAN+rVV10 released this share of a whole cycle's measured heat, which includes the film's condensation: 72% for Al₂O₃. RPBE has no dispersion term, so can put a state that dispersion binds, as it does a large adsorbed molecule, far too high. The methods' agreement is therefore also counted without it."}, {"for": ["V", "Zr"], "about": "Plane-wave PAW DFT on slabs in the DFT code, with no zero-point terms. A learned potential proposed the structures, r²SCAN+rVV10 converged them, and any other method is a single point on those. This sort of step missed our check against measurements. Against 4 measured apparent activation energies, of silanes with silica's OH and of water with Al–CH₃, with zero-point terms added, r²SCAN+rVV10 was off by 0.27 eV on average (31% of their mean size), and too low in 2. On the same structures the error was 0.26 eV (30%) in HSE06-D3(BJ), 0.28 eV (33%) in rev-vdW-DF2, 0.48 eV (56%) in RPBE. Of 5 differences over 0.3 eV between those cases, r²SCAN+rVV10 had the right sign in 3, and was off by 0.45 eV (55%) on average. One reference was measured in supercritical CO₂, and one is our slope through two measured rates. No barrier of a metal precursor, or on a nitride, was checked. As a rough test of energies, one molecule's ligand exchanges in r²SCAN+rVV10 released this share of a whole cycle's measured heat, which includes the film's condensation: 72% for Al₂O₃. RPBE has no dispersion term, so can put a state that dispersion binds, as it does a large adsorbed molecule, far too high. The methods' agreement is therefore also counted without it. A value “on a cluster” is a hybrid's on the slab, corrected to the named method on a cluster that is cut from it, and so isn't independent of that hybrid's."}], "members": [{"member": "Hf", "note": "Its own record lists a doubt. A deeper minimum, in which a bond had already parted, isn't counted. Its largest rise ends at a product far above its lowest. ", "r²SCAN+rVV10": -1.35, "HSE06-D3(BJ)": -1.53, "rev-vdW-DF2": -1.13, "RPBE": -0.07, "ωB97M-V": -1.43}, {"member": "Si", "note": "Its own record lists a doubt.", "r²SCAN+rVV10": -0.43, "HSE06-D3(BJ)": -0.64, "rev-vdW-DF2": -0.36, "RPBE": 0.87, "ωB97M-V": -0.45}, {"member": "V", "note": "Its own record lists a doubt. A deeper minimum, in which a bond had already parted, isn't counted.", "r²SCAN+rVV10": -1.01, "HSE06-D3(BJ)": -1.16, "rev-vdW-DF2": -0.81, "RPBE": 0.25, "ωB97M-V on a cluster": -1.13}, {"member": "Zr", "note": "Its own record lists a doubt. In its adsorbed state a bond of the surface's own has already changed. Its largest rise ends at a product far above its lowest.", "r²SCAN+rVV10": -1.54, "CCSD(T) on a cluster": -1.54, "HSE06-D3(BJ)": -1.81, "rev-vdW-DF2": -1.35, "RPBE": -0.24, "ωB97M-V": -1.58}], "agreement": {"margin": 0.03, "all methods but RPBE and ωB97M-V on a cluster and CCSD(T) on a cluster": {"on_each_member's_sign": {"agree": 4, "disagree": 0}, "on_each_pair's_order": {"agree": 6, "disagree": 0}}, "all methods": {"on_each_member's_sign": {"agree": 2, "disagree": 2}, "on_each_pair's_order": {"agree": 6, "disagree": 0}}, "HSE06-D3(BJ) against r²SCAN+rVV10": {"on_each_member's_sign": {"agree": 4, "disagree": 0}, "on_each_pair's_order": {"agree": 6, "disagree": 0}, "mean_difference": -0.202, "mean_absolute_difference_as_percent_of_the_mean_size": 18.7, "mean_absolute_difference_in_changes_between_members_as_percent_of_their_mean_size": 10.6}, "rev-vdW-DF2 against r²SCAN+rVV10": {"on_each_member's_sign": {"agree": 4, "disagree": 0}, "on_each_pair's_order": {"agree": 6, "disagree": 0}, "mean_difference": 0.17, "mean_absolute_difference_as_percent_of_the_mean_size": 15.7, "mean_absolute_difference_in_changes_between_members_as_percent_of_their_mean_size": 12.5}, "ωB97M-V against r²SCAN+rVV10": {"on_each_member's_sign": {"agree": 3, "disagree": 0}, "on_each_pair's_order": {"agree": 3, "disagree": 0}, "mean_difference": -0.0467, "mean_absolute_difference_as_percent_of_the_mean_size": 4.2, "mean_absolute_difference_in_changes_between_members_as_percent_of_their_mean_size": 5.4}, "RPBE against r²SCAN+rVV10": {"on_each_member's_sign": {"agree": 2, "disagree": 2}, "on_each_pair's_order": {"agree": 6, "disagree": 0}, "mean_difference": 1.29, "mean_absolute_difference_as_percent_of_the_mean_size": 118.7, "mean_absolute_difference_in_changes_between_members_as_percent_of_their_mean_size": 3.8}}}, {"quantity": "the reaction energy, in eV", "methods_and_checks": [{"for": ["Hf", "Si"], "about": "Plane-wave PAW DFT on slabs in the DFT code, with no zero-point terms. A learned potential proposed the structures, r²SCAN+rVV10 converged them, and any other method is a single point on those. This sort of step missed our check against measurements. Against 4 measured apparent activation energies, of silanes with silica's OH and of water with Al–CH₃, with zero-point terms added, r²SCAN+rVV10 was off by 0.27 eV on average (31% of their mean size), and too low in 2. On the same structures the error was 0.26 eV (30%) in HSE06-D3(BJ), 0.28 eV (33%) in rev-vdW-DF2, 0.48 eV (56%) in RPBE. Of 5 differences over 0.3 eV between those cases, r²SCAN+rVV10 had the right sign in 3, and was off by 0.45 eV (55%) on average. One reference was measured in supercritical CO₂, and one is our slope through two measured rates. No barrier of a metal precursor, or on a nitride, was checked. As a rough test of energies, one molecule's ligand exchanges in r²SCAN+rVV10 released this share of a whole cycle's measured heat, which includes the film's condensation: 72% for Al₂O₃. RPBE has no dispersion term, so can put a state that dispersion binds, as it does a large adsorbed molecule, far too high. The methods' agreement is therefore also counted without it."}, {"for": ["V", "Zr"], "about": "Plane-wave PAW DFT on slabs in the DFT code, with no zero-point terms. A learned potential proposed the structures, r²SCAN+rVV10 converged them, and any other method is a single point on those. This sort of step missed our check against measurements. Against 4 measured apparent activation energies, of silanes with silica's OH and of water with Al–CH₃, with zero-point terms added, r²SCAN+rVV10 was off by 0.27 eV on average (31% of their mean size), and too low in 2. On the same structures the error was 0.26 eV (30%) in HSE06-D3(BJ), 0.28 eV (33%) in rev-vdW-DF2, 0.48 eV (56%) in RPBE. Of 5 differences over 0.3 eV between those cases, r²SCAN+rVV10 had the right sign in 3, and was off by 0.45 eV (55%) on average. One reference was measured in supercritical CO₂, and one is our slope through two measured rates. No barrier of a metal precursor, or on a nitride, was checked. As a rough test of energies, one molecule's ligand exchanges in r²SCAN+rVV10 released this share of a whole cycle's measured heat, which includes the film's condensation: 72% for Al₂O₃. RPBE has no dispersion term, so can put a state that dispersion binds, as it does a large adsorbed molecule, far too high. The methods' agreement is therefore also counted without it. A value “on a cluster” is a hybrid's on the slab, corrected to the named method on a cluster that is cut from it, and so isn't independent of that hybrid's."}], "members": [{"member": "Hf", "note": "Its own record lists a doubt. A deeper minimum, in which a bond had already parted, isn't counted. Its largest rise ends at a product far above its lowest. ", "r²SCAN+rVV10": -0.71, "HSE06-D3(BJ)": -1.01, "rev-vdW-DF2": -0.51, "RPBE": 0.59, "ωB97M-V": -0.94}, {"member": "Si", "note": "Its own record lists a doubt.", "r²SCAN+rVV10": -0.32, "HSE06-D3(BJ)": -0.5, "rev-vdW-DF2": -0.29, "RPBE": 0.32, "ωB97M-V": -0.37}, {"member": "V", "note": "Its own record lists a doubt. A deeper minimum, in which a bond had already parted, isn't counted.", "r²SCAN+rVV10": -0.27, "HSE06-D3(BJ)": -0.52, "rev-vdW-DF2": -0.22, "RPBE": 0.36, "ωB97M-V on a cluster": -0.53}, {"member": "Zr", "note": "Its own record lists a doubt. Its largest rise ends at a product far above its lowest.", "r²SCAN+rVV10": -0.76, "HSE06-D3(BJ)": -1.06, "rev-vdW-DF2": -0.56, "RPBE": 0.57, "ωB97M-V": -0.97}], "agreement": {"margin": 0.03, "all methods but RPBE and ωB97M-V on a cluster": {"on_each_member's_sign": {"agree": 4, "disagree": 0}, "on_each_pair's_order": {"agree": 4, "disagree": 0, "too_close_to_tell": 2}}, "all methods": {"on_each_member's_sign": {"agree": 0, "disagree": 4}, "on_each_pair's_order": {"agree": 0, "disagree": 4, "too_close_to_tell": 2}}, "HSE06-D3(BJ) against r²SCAN+rVV10": {"on_each_member's_sign": {"agree": 4, "disagree": 0}, "on_each_pair's_order": {"agree": 5, "disagree": 0, "too_close_to_tell": 1}, "mean_difference": -0.258, "mean_absolute_difference_as_percent_of_the_mean_size": 50.0, "mean_absolute_difference_in_changes_between_members_as_percent_of_their_mean_size": 22.0}, "rev-vdW-DF2 against r²SCAN+rVV10": {"on_each_member's_sign": {"agree": 4, "disagree": 0}, "on_each_pair's_order": {"agree": 6, "disagree": 0}, "mean_difference": 0.12, "mean_absolute_difference_as_percent_of_the_mean_size": 23.3, "mean_absolute_difference_in_changes_between_members_as_percent_of_their_mean_size": 35.5}, "ωB97M-V against r²SCAN+rVV10": {"on_each_member's_sign": {"agree": 3, "disagree": 0}, "on_each_pair's_order": {"agree": 2, "disagree": 0, "too_close_to_tell": 1}, "mean_difference": -0.163, "mean_absolute_difference_as_percent_of_the_mean_size": 27.4, "mean_absolute_difference_in_changes_between_members_as_percent_of_their_mean_size": 40.9}, "RPBE against r²SCAN+rVV10": {"on_each_member's_sign": {"agree": 0, "disagree": 4}, "on_each_pair's_order": {"agree": 1, "disagree": 4, "too_close_to_tell": 1}, "mean_difference": 0.975, "mean_absolute_difference_as_percent_of_the_mean_size": 189.3, "mean_absolute_difference_in_changes_between_members_as_percent_of_their_mean_size": 148.4}}}]}